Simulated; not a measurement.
{"formula": "Rb2PtI4", "space_group": "I4/mmm", "property": "orbital make-up of the electronic states", "method": {"name": "r²SCAN+rVV10, with Löwdin's projections of the states", "program": "our DFT code", "known_error": "In our tests on 61 crystals, our DFT code and VASP agreed within 0.05 eV on a centre and 1 point on a share nine times in ten, but another choice of orbitals often changes a share by 10 to 60% of itself, and typically moves a centre by 0.1 eV, or by 0.3 for an early metal's d and 0.7 for a metal's p."}, "notes": ["Our DFT code projects the states on free atoms' orbitals, made orthogonal by Löwdin's method, and our own script averages over energy, so counts and shares are approximate.", "A shell's centre is the mean energy of the middle 80% of its filled states, over all its element's atoms, and its marks are the means around their 10% and 90% points. Its count includes its share of the bonds, so a formally empty shell has one too.", "Energies are from the valence-band top, and states are counted down to −12 eV, or −17 for Rb 4p and I 5p. A shell may have gaps between its marks, so its centre is a mean and needn't be a level. Weight in a distant band can pull a mark far out, and the centre too.", "The shares of the highest filled and the lowest empty state are means over any states that are degenerate with them. Those within 0.3 eV can differ, since a flatter band nearby can outweigh that state.", "The rest of the states lies in shells that aren't named, such as most elements' outer s, or in no orbital, as between the atoms. Most metals' empty p shells aren't projected on, so their neighbours' counts and shares take in part of that weight.", "These states are calculated without spin–orbit coupling, which would split I 5p, Pt 5d and Rb 4p.", "The remaining notes are on the crystal's structure and ground state.", "In our tests on compounds of Rh, Ir, Pd, Pt or Au with oxygen or a halogen, the gap in r²SCAN+rVV10 was typically 30 to 50% narrower than HSE06's, which may itself be too wide.", "With spin–orbit coupling a gap in r²SCAN+rVV10 is usually too narrow, so it needn't be nearer the real one than the gap without."], "values": {"filled_shells": {"Rb 4p": {"electrons_per_atom": 6.0, "centre_eV": -10.2, "lower_mark_eV": -10.3, "upper_mark_eV": -10.1}, "Pt 5d": {"electrons_per_atom": 9.0, "centre_eV": -1.65, "lower_mark_eV": -3.9, "upper_mark_eV": -0.2}, "I 5p": {"electrons_per_atom": 5.4, "centre_eV": -1.79, "lower_mark_eV": -3.8, "upper_mark_eV": -0.4}}, "shares_within_0.3_eV_of_the_valence_band_top_percent": {"I 5p": 52, "Pt 5d": 46, "the rest": 2}, "shares_within_0.3_eV_of_the_conduction_band_bottom_percent": {"I 5p": 52, "Pt 5d": 39, "the rest": 9}, "shares_of_the_highest_filled_state_percent": {"I 5p": 56, "Pt 5d": 43, "the rest": 1}, "shares_of_the_lowest_empty_state_percent": {"I 5p": 50, "Pt 5d": 40, "the rest": 10}}, "structure": {"cell": {"a": 8.027, "c": 9.54}, "sites": [["Rb", "4d", 0, 0.5, 0.25], ["Pt", "2a", 0, 0, 0], ["I", "8h", 0.2316, 0.2316, 0]], "relaxed_in": "r²SCAN+rVV10", "starting_structure": "a calculated one from the Alexandria database"}, "ground_state": {"method": "r²SCAN+rVV10", "program": "our DFT code", "energy_above_hull_meV_per_atom": 46, "magnetic_order": "none"}, "notes_on_the_results": {"notes": ["The highest energy at which Rb 4p holds most of the states is −10.07 eV, and the next band begins 5.45 eV above that."]}, "run_times": {"this_property": ["Our DFT code, r²SCAN+rVV10 single point with density of states (7 atoms, 5×5×5 k-mesh, 10×10×10 k-mesh for the density of states): 25 s on 16 vCPUs (Intel Xeon)."]}}